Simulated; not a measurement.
{"material": "ScPt on β-Ga₂O₃(001)", "family": "contacts to zinc oxide and gallium oxide", "design": {"semiconductor": "beta-Ga2O3", "face": "(001)", "contact": "ScPt"}, "name": "ScPt on β-Ga₂O₃(001)", "semiconductor": "beta-Ga2O3", "semiconductor_face": "(001)", "contact": "ScPt", "contact_structure": "relaxed from COD 1523662", "contact_space_group": "Pm-3m", "spin": "none, so any magnetic order is left out", "terminating_element": null, "segregated_element": null, "method": "Periodic cells of alternating semiconductor and contact, each with two interfaces and its own orientation of the contact, which takes the strain. The learned potential PET-MAD chose each cell's endings and arrangement. The DFT code then relaxed all but the semiconductor's middle in r²SCAN (PAW, 480 eV). A barrier joins r²SCAN's Fermi level to the bulk's HSE06 band edges through the electrostatic potential in that middle. It and the interface energy are means of the cell's two interfaces. The interface energy is against the bulk semiconductor and the strained contact, whose strain energy is the learned potential's, at the chemical potentials given, which are in the middle of any range that is left free, and against the pure element for any added atoms. That with no reservoir has each cell at the potentials that favour it least, of those that the two crystals allow. A relaxation has settled once its forces are under 0.12 eV/Å and the next step promises under 0.03 eV, or once they are under 0.35 eV/Å and two steps have gained under 0.03 eV.", "check_against_measurements": {"summary": "This method failed its comparison with measurements on such contacts. Against published electron barriers of 28 contacts on ZnO and β-Ga₂O₃, it was 0.57 eV off (root mean square), and 0.28 eV too low on average. The difference between two contacts was 0.75 eV off, which is worse than the 0.25 eV of predicting none, as it makes barriers vary with the metal far more than measured ones do. Compounds and interface energies are unchecked. That comparison came before the search was made to favour stoichiometric faces, and a rerun of most of its cases was still worse than predicting none. The calculated gaps of ZnO and β-Ga₂O₃ are only 2.50 and 4.19 eV, against a measured 3.35 (as quoted in Allen's thesis, University of Canterbury, 2008) and 4.88 (as quoted by Mock et al., Physical Review B 96, 245205, 2017), so hole barriers are probably too low. So these values are this method's, and aren't known to be a real contact's.", "properties": {}}, "notes": ["every interface is clean and at 0 K; the search lets the outer 3 to 4 Å of each crystal mix, which for a reactive metal can take up most or all of the contact, as that may be only 11 Å thick", "the search is short and can miss the lowest arrangement, and the barriers have no image lowering or band bending", "the k-mesh is shifted to leave out the zone's centre, so states at a band's very edge aren't sampled; a negative barrier means that the Fermi level lies in the band, and its size is rough", "in choosing the cells, any more or less O than a stoichiometric face has was priced at whichever end of the semiconductor's range of chemical potentials favours it least"], "caution": "Some of these results are doubtful; see the notes after them.", "electron_barrier_eV": -0.02, "hole_barrier_eV": 4.21, "hse06_band_gap_eV": 4.19, "interface_energy_J_per_m2": -2.57, "interface_energy_with_no_reservoir_J_per_m2": -0.18, "values_are": "means over the cells", "cells_without_a_result": 0, "barrier_standard_error_eV": 0.14, "barrier_standard_error_is": "from the 0.27 eV by which such a contact's cells usually scatter", "chemical_potentials_against_the_elements_eV": {"Ga": -2.61, "O": -1.74, "Sc": -1.32, "Pt": -1.32}, "cells": [{"contact_face": "(111)", "contact_strains_percent": [5.4, -5.5], "area_angstrom2": 74.5, "formula": "Ga64O106Pt24Sc29", "electron_barrier_eV": -0.01, "hole_barrier_eV": 4.2, "interface_energy_J_per_m2": -2.81, "k_mesh": [4, 4, 1], "largest_force_eV_per_angstrom": 0.082, "relaxation_settled": true, "thickest_mixed_layer_angstrom": 1.1, "contact_atoms": 53, "contact_atoms_over_3.6_angstrom_from_the_semiconductors": 27, "structure_from_the_learned_potential": {"lattice_angstrom": [[4.557, 6.128, 0.0], [-7.596, 6.128, 0.0], [2.898, 0.113, 37.379]], "species": ["Pt", "Pt", "Pt", "Pt", "Sc", "Sc", "Sc", "Pt", "Pt", "Pt", "Pt", "Sc", "O", "Sc", "Sc", "Sc", "Sc", "Sc", "O", "O", "O", "O", "O", "O", "O", "O", "Ga", "O", "Ga", "Ga", "O", "Ga", "O", "O", "Ga", "Ga", "Ga", "Ga", "O", "O", "O", "O", "O", "O", "O", "O", "Ga", "Ga", "Ga", "Ga", "O", "O", "O", "O", "Ga", "Ga", "Ga", "Ga", "O", "O", "O", "O", "O", "O", "O", "O", "Ga", "Ga", "Ga", "Ga", "O", "O", "O", "O", "Ga", "Ga", "Ga", "Ga", "O", "O", "O", "O", "O", "O", "O", "O", "Ga", "Ga", "Ga", "Ga", "O", "O", "O", "O", "Ga", "Ga", "Ga", "Ga", "O", "O", "O", "O", "O", "O", "O", "O", "Ga", "Ga", "Ga", "Ga", "O", "O", "O", "O", "Ga", "Ga", "Ga", "Ga", "O", "O", "O", "O", "O", "O", "O", "O", "Ga", "Ga", "Ga", "Ga", "O", "O", "O", "O", "Ga", "Ga", "Ga", "Ga", "O", "O", "O", "O", "O", "O", "O", "O", "Ga", "Ga", "Ga", "Ga", "O", "O", "O", "O", "Ga", "Ga", "Ga", "Ga", "O", "O", "O", "O", "O", "O", "O", "O", "Ga", "Ga", "Ga", "Ga", "Ga", "O", "Ga", "O", "Ga", "O", "O", "O", "O", "O", "O", "Ga", "O", "O", "Sc", "O", "Sc", "Sc", "Sc", "Sc", "O", "O", "Pt", "Pt", "Sc", "Pt", "Sc", "Pt", "Sc", "Pt", "Pt", "Pt", "Pt", "Sc", "Sc", "Sc", "Sc", "Pt", "Pt", "Pt", "Pt", "Sc", "Sc", "Sc", "Sc", "Pt", "Pt", "Pt", "Pt", "Sc", "Sc", "Sc", "Sc"], "cartesian_positions_angstrom": [[-0.665, 7.128, -16.578], [3.171, 4.571, -16.313], [-1.098, 2.727, -15.135], [-4.695, 5.371, -15.136], [0.562, 4.958, -15.401], [-3.572, 7.837, -15.383], [0.242, 0.253, -15.193], [-1.086, 8.818, -14.485], [1.641, 2.653, -14.504], [1.414, 7.135, -14.072], [-1.738, 6.077, -14.274], [-3.066, 3.81, -13.34], [-3.107, 12.091, -13.243], [3.049, 4.51, -12.951], [-5.968, 5.044, -12.486], [-0.128, 5.101, -12.347], [-0.939, 1.489, -12.424], [-2.118, 7.745, -12.13], [-4.449, 3.875, -11.828], [-1.487, 3.547, -11.894], [-2.93, 9.753, -11.882], [1.501, 4.028, -11.798], [3.083, 6.295, -10.861], [-0.118, 6.263, -10.757], [-2.974, 6.453, -10.798], [-6.06, 6.128, -10.765], [0.051, 9.467, -10.085], [-0.005, 2.258, -10.095], [1.507, 3.312, -10.106], [-1.549, 3.292, -10.038], [-1.511, 8.47, -10.045], [-3.083, 9.479, -10.024], [1.51, 8.397, -9.881], [-4.584, 8.45, -9.921], [1.532, 6.501, -9.643], [0.018, 0.384, -9.554], [-4.535, 6.535, -9.632], [-1.54, 6.547, -9.436], [1.501, 4.689, -8.887], [-4.518, 4.701, -8.852], [-1.541, 4.66, -8.847], [-3.059, 10.818, -8.824], [3.046, 6.734, -8.179], [-0.018, 6.733, -8.146], [-6.074, 6.739, -8.171], [-3.04, 6.751, -8.134], [0.006, 4.856, -7.398], [3.032, 4.877, -7.387], [-3.048, 4.851, -7.384], [-1.517, 11.005, -7.392], [-0.004, 2.92, -7.254], [-1.511, 9.068, -7.231], [-3.038, 2.931, -7.164], [-4.562, 9.077, -7.185], [-1.518, 1.932, -6.821], [-0.0, 8.071, -6.811], [-6.078, 8.072, -6.824], [-3.039, 8.098, -6.806], [-3.038, 11.346, -6.271], [-4.567, 5.214, -6.276], [1.517, 5.207, -6.277], [-1.517, 5.188, -6.28], [-0.004, 7.621, -5.057], [-1.516, 1.487, -5.062], [-3.038, 7.627, -5.06], [-6.077, 7.625, -5.066], [-3.038, 10.878, -4.484], [-4.557, 4.751, -4.484], [1.519, 4.751, -4.484], [-1.519, 4.751, -4.484], [0.0, 3.757, -4.196], [-4.557, 9.885, -4.196], [-3.038, 3.757, -4.196], [-1.519, 9.885, -4.196], [0.0, 1.848, -3.866], [-4.557, 7.976, -3.866], [1.519, 7.976, -3.866], [-1.519, 7.976, -3.866], [-3.038, 12.213, -3.178], [-4.557, 6.085, -3.178], [1.519, 6.085, -3.178], [-1.519, 6.085, -3.178], [0.0, 8.141, -2.462], [-1.519, 2.013, -2.462], [-3.038, 8.141, -2.462], [-6.076, 8.141, -2.462], [0.0, 6.251, -1.775], [3.038, 6.251, -1.775], [-3.038, 6.251, -1.775], [-6.076, 6.251, -1.775], [0.0, 4.341, -1.445], [3.038, 4.341, -1.445], [-3.038, 4.341, -1.445], [-1.519, 10.469, -1.445], [0.0, 9.476, -1.156], [-1.519, 3.348, -1.156], [-3.038, 9.476, -1.156], [1.519, 3.348, -1.156], [0.0, 0.476, -0.616], [-4.557, 6.604, -0.616], [1.519, 6.604, -0.616], [-1.519, 6.604, -0.616], [0.0, 9.008, 0.616], [-1.519, 2.88, 0.616], [-3.038, 9.008, 0.616], [1.519, 2.88, 0.616], [0.0, 0.008, 1.156], [-4.557, 6.136, 1.156], [1.519, 6.136, 1.156], [-1.519, 6.136, 1.156], [0.0, 5.143, 1.445], [3.038, 5.143, 1.445], [-3.038, 5.143, 1.445], [-6.076, 5.143, 1.445], [0.0, 3.233, 1.775], [-4.557, 9.361, 1.775], [-3.038, 3.233, 1.775], [-1.519, 9.361, 1.775], [0.0, 1.343, 2.462], [-4.557, 7.471, 2.462], [1.519, 7.471, 2.462], [-1.519, 7.471, 2.462], [0.0, 9.527, 3.178], [-1.519, 3.399, 3.178], [-3.038, 9.527, 3.178], [1.519, 3.399, 3.178], [0.0, 7.636, 3.866], [-1.519, 1.509, 3.866], [-3.038, 7.636, 3.866], [-6.076, 7.636, 3.866], [0.0, 5.727, 4.196], [3.038, 5.727, 4.196], [-3.038, 5.727, 4.196], [-6.076, 5.727, 4.196], [-4.557, 4.734, 4.484], [-1.519, 4.734, 4.484], [-3.038, 10.861, 4.484], [1.519, 4.734, 4.484], [-0.001, 1.867, 5.038], [-4.558, 7.99, 5.07], [1.522, 7.988, 5.053], [-1.513, 7.995, 5.07], [-4.572, 4.317, 6.307], [-1.527, 4.282, 6.265], [-3.024, 10.452, 6.31], [1.509, 4.285, 6.26], [0.007, 1.364, 6.769], [1.524, 7.501, 6.789], [-4.543, 7.523, 6.826], [-1.506, 7.558, 6.834], [3.048, 6.541, 7.203], [-6.069, 6.553, 7.222], [-3.013, 6.598, 7.234], [-0.001, 6.574, 7.265], [-0.024, 4.645, 7.378], [3.027, 4.629, 7.394], [-1.517, 10.796, 7.46], [-3.032, 4.651, 7.398], [-0.022, 2.713, 8.065], [-4.537, 8.874, 8.156], [-3.036, 2.661, 8.136], [-1.512, 8.907, 8.185], [1.494, 4.802, 8.746], [-1.569, 4.797, 8.81], [-3.073, 10.974, 8.934], [-4.297, 4.823, 8.968], [1.464, 2.904, 9.432], [-1.49, 2.887, 9.406], [-3.036, 9.078, 9.522], [0.048, 9.106, 9.522], [1.327, 6.1, 9.993], [-6.108, 7.194, 10.053], [-0.041, 0.088, 10.233], [2.916, 7.177, 10.109], [-2.79, 5.304, 10.162], [0.092, 7.382, 10.466], [-3.072, 7.209, 10.347], [-0.01, 3.353, 10.553], [-4.645, 9.254, 10.723], [-2.931, 3.366, 10.729], [-1.459, 9.469, 10.728], [-4.766, 7.348, 11.4], [1.493, 5.414, 11.692], [-3.183, 11.785, 12.051], [-1.521, 7.602, 11.829], [-1.853, 5.476, 11.884], [1.804, 7.96, 12.19], [3.01, 4.235, 12.474], [-0.194, 4.246, 12.286], [-1.492, 10.606, 12.499], [-2.887, 9.122, 12.813], [-1.008, 2.422, 12.953], [-4.968, 6.701, 13.711], [0.17, 9.212, 13.964], [-2.89, 5.198, 13.744], [1.444, 4.969, 14.49], [-0.038, 1.036, 14.096], [-0.492, 6.7, 14.251], [-2.947, 8.431, 14.663], [1.899, 2.561, 15.524], [-1.819, 10.822, 15.469], [-2.024, 5.982, 16.257], [2.209, 7.463, 15.549], [-0.696, 3.626, 16.136], [-0.39, 8.275, 16.541], [-4.598, 6.379, 16.532], [3.198, 4.947, 16.385], [-3.418, 4.062, 17.734], [-3.101, 8.6, 17.471], [0.186, 0.917, 17.18], [0.529, 5.444, 17.804], [1.769, 2.866, 18.209], [2.128, 7.526, 18.22], [-1.912, 6.191, 18.898], [-1.75, 10.806, 18.356], [-0.85, 3.334, 19.016], [-0.651, 8.498, 19.32], [-4.707, 6.661, 19.332], [3.228, 5.073, 19.188], [-3.372, 8.802, 20.269], [0.371, 1.252, 20.486], [0.57, 4.849, 20.678], [-3.24, 3.88, 20.509]]}, "structure_relaxed_in_r2scan": {"lattice_angstrom": [[4.557, 6.128, 0.0], [-7.596, 6.128, 0.0], [3.048, 0.162, 37.335]], "species": ["Pt", "Pt", "Pt", "Pt", "Sc", "Sc", "Sc", "Pt", "Pt", "Pt", "Pt", "Sc", "O", "Sc", "Sc", "Sc", "Sc", "Sc", "O", "O", "O", "O", "O", "O", "O", "O", "Ga", "O", "Ga", "Ga", "O", "Ga", "O", "O", "Ga", "Ga", "Ga", "Ga", "O", "O", "O", "O", "O", "O", "O", "O", "Ga", "Ga", "Ga", "Ga", "O", "O", "O", "O", "Ga", "Ga", "Ga", "Ga", "O", "O", "O", "O", "O", "O", "O", "O", "Ga", "Ga", "Ga", "Ga", "O", "O", "O", "O", "Ga", "Ga", "Ga", "Ga", "O", "O", "O", "O", "O", "O", "O", "O", "Ga", "Ga", "Ga", "Ga", "O", "O", "O", "O", "Ga", "Ga", "Ga", "Ga", "O", "O", "O", "O", "O", "O", "O", "O", "Ga", "Ga", "Ga", "Ga", "O", "O", "O", "O", "Ga", "Ga", "Ga", "Ga", "O", "O", "O", "O", "O", "O", "O", "O", "Ga", "Ga", "Ga", "Ga", "O", "O", "O", "O", "Ga", "Ga", "Ga", "Ga", "O", "O", "O", "O", "O", "O", "O", "O", "Ga", "Ga", "Ga", "Ga", "O", "O", "O", "O", "Ga", "Ga", "Ga", "Ga", "O", "O", "O", "O", "O", "O", "O", "O", "Ga", "Ga", "Ga", "Ga", "Ga", "O", "Ga", "O", "Ga", "O", "O", "O", "O", "O", "O", "Ga", "O", "O", "Sc", "O", "Sc", "Sc", "Sc", "Sc", "O", "O", "Pt", "Pt", "Sc", "Pt", "Sc", "Pt", "Sc", "Pt", "Pt", "Pt", "Pt", "Sc", "Sc", "Sc", "Sc", "Pt", "Pt", "Pt", "Pt", "Sc", "Sc", "Sc", "Sc", "Pt", "Pt", "Pt", "Pt", "Sc", "Sc", "Sc", "Sc"], "cartesian_positions_angstrom": [[-0.673, 7.175, -16.56], [3.154, 4.549, -16.296], [-1.184, 2.75, -15.075], [-4.721, 5.356, -15.207], [0.561, 4.954, -15.439], [-3.618, 7.789, -15.458], [0.293, 0.198, -15.2], [-1.262, 8.916, -14.423], [1.556, 2.589, -14.633], [1.017, 7.271, -14.048], [-1.664, 6.078, -14.271], [-3.105, 3.931, -13.339], [-3.25, 12.008, -13.276], [3.161, 4.173, -13.2], [-6.046, 5.066, -12.468], [-0.043, 5.013, -12.347], [-1.297, 1.346, -12.582], [-2.185, 7.688, -12.183], [-4.427, 4.057, -11.784], [-1.462, 3.474, -11.899], [-2.945, 9.722, -11.812], [1.66, 4.044, -11.812], [3.067, 6.466, -10.767], [-0.072, 6.161, -10.704], [-2.966, 6.44, -10.742], [-6.079, 6.162, -10.731], [0.051, 9.508, -10.109], [0.069, 2.359, -9.872], [1.575, 3.352, -10.126], [-1.52, 3.261, -10.052], [-1.468, 8.453, -10.033], [-3.041, 9.458, -9.983], [1.49, 8.443, -9.811], [-4.552, 8.453, -9.812], [1.527, 6.534, -9.625], [0.026, 0.45, -9.566], [-4.541, 6.536, -9.645], [-1.518, 6.528, -9.456], [1.547, 4.711, -8.835], [-4.528, 4.71, -8.818], [-1.539, 4.642, -8.816], [-3.044, 10.838, -8.802], [3.057, 6.755, -8.111], [-0.021, 6.731, -8.111], [-6.07, 6.744, -8.119], [-3.003, 6.748, -8.093], [0.012, 4.863, -7.408], [3.039, 4.899, -7.404], [-3.038, 4.865, -7.4], [-1.507, 11.03, -7.405], [0.008, 2.956, -7.105], [-1.515, 9.085, -7.173], [-3.04, 2.949, -7.083], [-4.551, 9.098, -7.093], [-1.514, 1.952, -6.806], [-0.002, 8.079, -6.815], [-6.066, 8.082, -6.821], [-3.035, 8.094, -6.802], [-3.029, 11.348, -6.25], [-4.553, 5.223, -6.25], [1.519, 5.23, -6.253], [-1.512, 5.207, -6.256], [-0.006, 7.633, -5.033], [-1.518, 1.498, -5.026], [-3.034, 7.633, -5.028], [-6.074, 7.631, -5.034], [-3.038, 10.878, -4.484], [-4.557, 4.751, -4.484], [1.519, 4.751, -4.484], [-1.519, 4.751, -4.484], [0.0, 3.757, -4.196], [-4.557, 9.885, -4.196], [-3.038, 3.757, -4.196], [-1.519, 9.885, -4.196], [0.0, 1.848, -3.866], [-4.557, 7.976, -3.866], [1.519, 7.976, -3.866], [-1.519, 7.976, -3.866], [-3.038, 12.213, -3.178], [-4.557, 6.085, -3.178], [1.519, 6.085, -3.178], [-1.519, 6.085, -3.178], [0.0, 8.141, -2.462], [-1.519, 2.013, -2.462], [-3.038, 8.141, -2.462], [-6.076, 8.141, -2.462], [0.0, 6.251, -1.775], [3.038, 6.251, -1.775], [-3.038, 6.251, -1.775], [-6.076, 6.251, -1.775], [0.0, 4.341, -1.445], [3.038, 4.341, -1.445], [-3.038, 4.341, -1.445], [-1.519, 10.469, -1.445], [0.0, 9.476, -1.156], [-1.519, 3.348, -1.156], [-3.038, 9.476, -1.156], [1.519, 3.348, -1.156], [0.0, 0.476, -0.616], [-4.557, 6.604, -0.616], [1.519, 6.604, -0.616], [-1.519, 6.604, -0.616], [0.0, 9.008, 0.616], [-1.519, 2.88, 0.616], [-3.038, 9.008, 0.616], [1.519, 2.88, 0.616], [0.0, 0.008, 1.156], [-4.557, 6.136, 1.156], [1.519, 6.136, 1.156], [-1.519, 6.136, 1.156], [0.0, 5.143, 1.445], [3.038, 5.143, 1.445], [-3.038, 5.143, 1.445], [-6.076, 5.143, 1.445], [0.0, 3.233, 1.775], [-4.557, 9.361, 1.775], [-3.038, 3.233, 1.775], [-1.519, 9.361, 1.775], [0.0, 1.343, 2.462], [-4.557, 7.471, 2.462], [1.519, 7.471, 2.462], [-1.519, 7.471, 2.462], [0.0, 9.527, 3.178], [-1.519, 3.399, 3.178], [-3.038, 9.527, 3.178], [1.519, 3.399, 3.178], [0.0, 7.636, 3.866], [-1.519, 1.509, 3.866], [-3.038, 7.636, 3.866], [-6.076, 7.636, 3.866], [0.0, 5.727, 4.196], [3.038, 5.727, 4.196], [-3.038, 5.727, 4.196], [-6.076, 5.727, 4.196], [-4.557, 4.734, 4.484], [-1.519, 4.734, 4.484], [-3.038, 10.861, 4.484], [1.519, 4.734, 4.484], [0.001, 1.855, 5.008], [-4.56, 7.983, 5.039], [1.518, 7.971, 5.026], [-1.515, 7.979, 5.036], [-4.575, 4.269, 6.261], [-1.529, 4.26, 6.239], [-3.009, 10.432, 6.286], [1.514, 4.288, 6.253], [0.01, 1.364, 6.761], [1.517, 7.47, 6.784], [-4.55, 7.524, 6.826], [-1.526, 7.546, 6.824], [3.053, 6.525, 7.115], [-6.066, 6.543, 7.141], [-3.033, 6.561, 7.133], [-0.022, 6.546, 7.178], [-0.033, 4.63, 7.412], [3.048, 4.628, 7.412], [-1.483, 10.79, 7.507], [-3.049, 4.614, 7.383], [-0.013, 2.718, 8.019], [-4.547, 8.876, 8.122], [-3.041, 2.629, 8.107], [-1.531, 8.868, 8.155], [1.497, 4.816, 8.755], [-1.624, 4.773, 8.775], [-3.062, 10.95, 8.903], [-4.383, 4.777, 8.852], [1.478, 2.896, 9.444], [-1.503, 2.844, 9.403], [-3.055, 9.052, 9.528], [0.041, 9.06, 9.488], [1.383, 6.057, 10.114], [-6.124, 7.175, 9.982], [-0.044, 0.071, 10.224], [2.926, 7.135, 10.023], [-2.81, 5.276, 10.188], [0.114, 7.349, 10.436], [-3.089, 7.163, 10.275], [-0.026, 3.331, 10.476], [-4.634, 9.212, 10.74], [-2.98, 3.4, 10.678], [-1.449, 9.434, 10.676], [-4.8, 7.264, 11.385], [1.524, 5.254, 11.759], [-3.196, 11.693, 11.981], [-1.546, 7.569, 11.744], [-1.725, 5.454, 11.823], [1.687, 8.21, 12.403], [3.02, 4.166, 12.593], [-0.165, 4.136, 12.264], [-1.518, 10.584, 12.434], [-2.858, 9.075, 12.733], [-0.97, 2.308, 12.81], [-4.811, 6.49, 13.67], [0.303, 9.867, 14.182], [-2.366, 5.422, 13.828], [0.441, 4.825, 14.814], [0.029, 1.064, 14.05], [-0.296, 7.261, 14.096], [-2.885, 8.452, 14.611], [2.001, 2.61, 15.194], [-1.98, 10.906, 15.482], [-1.73, 6.208, 16.285], [2.064, 7.258, 15.435], [-1.167, 3.395, 16.258], [-0.389, 8.659, 16.479], [-4.456, 6.323, 16.386], [3.027, 4.902, 16.196], [-3.36, 4.216, 17.809], [-3.102, 8.643, 17.395], [0.004, 0.925, 16.987], [0.554, 5.261, 17.696], [1.714, 2.719, 17.984], [1.979, 7.427, 18.229], [-1.782, 6.268, 18.934], [-1.891, 11.012, 18.324], [-0.841, 3.236, 19.053], [-0.64, 8.65, 19.231], [-4.592, 6.631, 19.272], [3.122, 4.988, 19.093], [-3.377, 8.849, 20.122], [0.532, 1.35, 20.594], [0.674, 4.862, 20.607], [-3.148, 3.92, 20.505]]}}, {"contact_face": "(111)", "contact_strains_percent": [5.4, -5.5], "area_angstrom2": 74.5, "formula": "Ga64O106Pt24Sc30", "electron_barrier_eV": -0.09, "hole_barrier_eV": 4.28, "interface_energy_J_per_m2": -2.69, "rough_electron_barriers_at_the_semiconductors_upper_and_lower_faces_from_the_field_in_its_middle_eV": [-0.21, 0.02], "k_mesh": [4, 4, 1], "largest_force_eV_per_angstrom": 0.089, "relaxation_settled": true, "thickest_mixed_layer_angstrom": 1.0, "contact_atoms": 54, "contact_atoms_over_3.6_angstrom_from_the_semiconductors": 30, "structure_from_the_learned_potential": {"lattice_angstrom": [[4.557, 6.128, 0.0], [-7.596, 6.128, 0.0], [-3.384, 1.085, 37.776]], "species": ["Pt", "Pt", "Pt", "Pt", "Sc", "Sc", "Sc", "Pt", "Pt", "Pt", "Pt", "Sc", "O", "Sc", "Sc", "Sc", "Sc", "Sc", "O", "O", "O", "O", "O", "O", "O", "O", "O", "Ga", "Ga", "Ga", "O", "O", "Ga", "O", "Ga", "Ga", "Ga", "Ga", "O", "O", "O", "O", "O", "O", "O", "O", "Ga", "Ga", "Ga", "Ga", "O", "O", "O", "O", "Ga", "Ga", "Ga", "Ga", "O", "O", "O", "O", "O", "O", "O", "O", "Ga", "Ga", "Ga", "Ga", "O", "O", "O", "O", "Ga", "Ga", "Ga", "Ga", "O", "O", "O", "O", "O", "O", "O", "O", "Ga", "Ga", "Ga", "Ga", "O", "O", "O", "O", "Ga", "Ga", "Ga", "Ga", "O", "O", "O", "O", "O", "O", "O", "O", "Ga", "Ga", "Ga", "Ga", "O", "O", "O", "O", "Ga", "Ga", "Ga", "Ga", "O", "O", "O", "O", "O", "O", "O", "O", "Ga", "Ga", "Ga", "Ga", "O", "O", "O", "O", "Ga", "Ga", "Ga", "Ga", "O", "O", "O", "O", "O", "O", "O", "O", "Ga", "Ga", "Ga", "Ga", "O", "O", "O", "O", "Ga", "Ga", "Ga", "Ga", "O", "O", "O", "O", "O", "O", "O", "O", "Ga", "Ga", "Ga", "Ga", "O", "O", "Ga", "O", "Ga", "Ga", "Ga", "O", "O", "O", "O", "O", "O", "O", "O", "O", "Sc", "Sc", "Sc", "Sc", "Sc", "O", "Sc", "Pt", "Pt", "Pt", "Pt", "Sc", "Sc", "Sc", "Pt", "Pt", "Pt", "Pt", "Sc", "Sc", "Sc", "Sc", "Pt", "Pt", "Pt", "Pt", "Sc", "Sc", "Sc", "Sc", "Pt", "Pt", "Pt", "Pt", "Sc", "Sc", "Sc", "Sc"], "cartesian_positions_angstrom": [[0.026, 6.317, -15.72], [-3.729, 8.635, -16.151], [-0.238, 0.842, -16.022], [-4.248, 4.394, -15.74], [2.325, 5.004, -15.399], [-5.265, 6.834, -14.965], [-1.185, 8.464, -14.761], [-0.44, 3.715, -15.049], [-2.719, 10.753, -14.455], [-2.55, 6.179, -14.177], [2.409, 7.266, -13.955], [-2.873, 3.658, -13.224], [-5.528, 7.368, -12.968], [0.232, 2.388, -12.884], [-0.184, 5.546, -12.653], [-3.611, 7.782, -12.277], [3.109, 5.176, -12.312], [-5.805, 5.203, -12.342], [1.444, 4.03, -11.997], [-1.249, 3.815, -11.969], [-4.468, 3.772, -11.947], [-3.028, 9.883, -11.77], [-3.134, 6.446, -10.83], [-0.028, 6.271, -10.796], [3.081, 6.148, -10.642], [-6.117, 6.041, -10.603], [0.072, 2.275, -10.201], [1.532, 3.414, -10.181], [-1.464, 3.327, -10.171], [0.058, 9.408, -10.15], [-4.572, 8.461, -10.093], [1.594, 8.432, -9.993], [-3.001, 9.478, -9.937], [-1.488, 8.464, -9.889], [-1.55, 6.551, -9.624], [1.493, 6.554, -9.566], [-4.57, 6.518, -9.49], [0.008, 0.424, -9.462], [-1.532, 4.686, -8.935], [1.496, 4.681, -8.871], [-4.506, 4.636, -8.867], [-3.043, 10.807, -8.722], [-3.04, 6.742, -8.171], [0.002, 6.736, -8.171], [3.049, 6.752, -8.134], [-6.061, 6.752, -8.126], [-3.042, 4.827, -7.435], [-0.006, 4.864, -7.435], [3.042, 4.869, -7.368], [-1.515, 10.971, -7.356], [-0.006, 2.925, -7.277], [-4.547, 9.055, -7.225], [-3.042, 2.916, -7.198], [-1.523, 9.05, -7.156], [-0.001, 8.054, -6.817], [-3.04, 8.053, -6.804], [-1.518, 1.958, -6.806], [-6.077, 8.104, -6.807], [-3.035, 11.366, -6.25], [-4.545, 5.206, -6.284], [1.509, 5.186, -6.288], [-1.523, 5.175, -6.306], [0.0, 7.601, -5.058], [-1.516, 1.492, -5.056], [-3.043, 7.6, -5.052], [-6.078, 7.632, -5.061], [-3.038, 10.878, -4.484], [-4.557, 4.751, -4.484], [1.519, 4.751, -4.484], [-1.519, 4.751, -4.484], [0.0, 3.757, -4.196], [-4.557, 9.885, -4.196], [-3.038, 3.757, -4.196], [-1.519, 9.885, -4.196], [0.0, 1.848, -3.866], [-4.557, 7.976, -3.866], [1.519, 7.976, -3.866], [-1.519, 7.976, -3.866], [-3.038, 12.213, -3.178], [-4.557, 6.085, -3.178], [1.519, 6.085, -3.178], [-1.519, 6.085, -3.178], [0.0, 8.141, -2.462], [-1.519, 2.013, -2.462], [-3.038, 8.141, -2.462], [-6.076, 8.141, -2.462], [0.0, 6.251, -1.775], [3.038, 6.251, -1.775], [-3.038, 6.251, -1.775], [-6.076, 6.251, -1.775], [0.0, 4.341, -1.445], [3.038, 4.341, -1.445], [-3.038, 4.341, -1.445], [-1.519, 10.469, -1.445], [0.0, 9.476, -1.156], [-1.519, 3.348, -1.156], [-3.038, 9.476, -1.156], [1.519, 3.348, -1.156], [0.0, 0.476, -0.616], [-4.557, 6.604, -0.616], [1.519, 6.604, -0.616], [-1.519, 6.604, -0.616], [0.0, 9.008, 0.616], [-1.519, 2.88, 0.616], [-3.038, 9.008, 0.616], [1.519, 2.88, 0.616], [0.0, 0.008, 1.156], [-4.557, 6.136, 1.156], [1.519, 6.136, 1.156], [-1.519, 6.136, 1.156], [0.0, 5.143, 1.445], [3.038, 5.143, 1.445], [-3.038, 5.143, 1.445], [-6.076, 5.143, 1.445], [0.0, 3.233, 1.775], [-4.557, 9.361, 1.775], [-3.038, 3.233, 1.775], [-1.519, 9.361, 1.775], [0.0, 1.343, 2.462], [-4.557, 7.471, 2.462], [1.519, 7.471, 2.462], [-1.519, 7.471, 2.462], [0.0, 9.527, 3.178], [-1.519, 3.399, 3.178], [-3.038, 9.527, 3.178], [1.519, 3.399, 3.178], [0.0, 7.636, 3.866], [-1.519, 1.509, 3.866], [-3.038, 7.636, 3.866], [-6.076, 7.636, 3.866], [0.0, 5.727, 4.196], [3.038, 5.727, 4.196], [-3.038, 5.727, 4.196], [-6.076, 5.727, 4.196], [-4.557, 4.734, 4.484], [-1.519, 4.734, 4.484], [-3.038, 10.861, 4.484], [1.519, 4.734, 4.484], [-0.001, 1.88, 5.057], [-4.556, 8.006, 5.056], [1.518, 7.998, 5.056], [-1.518, 7.997, 5.061], [-4.555, 4.283, 6.284], [-1.523, 4.299, 6.294], [-3.033, 10.419, 6.293], [1.516, 4.304, 6.294], [0.006, 1.37, 6.788], [1.51, 7.527, 6.796], [-4.549, 7.533, 6.799], [-1.52, 7.573, 6.817], [-6.066, 6.543, 7.177], [3.031, 6.563, 7.207], [-3.027, 6.583, 7.238], [-0.011, 6.587, 7.256], [-0.005, 4.672, 7.399], [-3.048, 4.66, 7.403], [3.047, 4.64, 7.414], [-1.513, 10.749, 7.425], [-0.011, 2.731, 8.133], [-4.551, 8.863, 8.14], [-3.048, 2.726, 8.142], [-1.499, 8.874, 8.172], [-4.5, 4.835, 8.842], [1.485, 4.801, 8.852], [-1.506, 4.807, 8.86], [-3.089, 10.935, 8.885], [-1.524, 2.848, 9.392], [1.507, 2.888, 9.414], [0.02, 9.078, 9.56], [-3.07, 9.112, 9.613], [-6.116, 7.151, 9.88], [3.072, 7.135, 10.0], [-4.572, 6.19, 10.096], [-3.01, 7.219, 10.128], [-1.508, 6.146, 10.108], [1.597, 6.072, 10.171], [-3.018, 12.237, 10.222], [0.054, 7.136, 10.234], [-1.486, 9.516, 10.651], [-2.976, 3.194, 10.723], [-4.72, 9.316, 10.749], [-0.041, 3.301, 10.856], [-4.554, 5.738, 11.871], [-2.925, 11.64, 11.954], [1.662, 5.547, 11.996], [-1.527, 5.663, 11.98], [-1.667, 3.603, 12.094], [1.619, 3.439, 12.288], [-1.395, 10.38, 12.432], [0.081, 6.774, 12.77], [-3.163, 6.897, 12.894], [-1.34, 8.16, 13.088], [3.366, 5.836, 13.45], [-0.616, 2.202, 14.098], [-4.068, 9.319, 14.264], [-4.241, 4.927, 14.529], [0.75, 5.94, 15.077], [-1.297, 8.69, 15.064], [-5.718, 7.322, 14.996], [-1.707, 4.334, 15.223], [-2.445, 11.218, 15.789], [-3.112, 7.081, 16.2], [1.172, 8.384, 16.212], [0.81, 3.504, 16.23], [-0.693, 6.296, 17.198], [-0.904, 1.324, 16.761], [-4.229, 9.535, 16.978], [-4.377, 4.808, 17.072], [2.017, 5.755, 18.078], [-5.688, 7.246, 17.813], [-1.691, 9.043, 17.936], [-1.799, 3.828, 17.94], [-3.0, 7.055, 19.273], [0.768, 8.213, 18.98], [0.754, 3.437, 18.899], [-2.805, 11.464, 18.898], [-0.496, 5.821, 19.784], [-0.993, 1.609, 19.856], [-4.197, 9.425, 20.177], [-4.746, 4.952, 19.626], [-5.814, 7.195, 20.907], [-1.501, 9.44, 21.334], [-2.296, 3.994, 20.666], [2.08, 5.706, 20.783]]}, "structure_relaxed_in_r2scan": {"lattice_angstrom": [[4.557, 6.128, 0.0], [-7.596, 6.128, 0.0], [-3.404, 0.949, 37.721]], "species": ["Pt", "Pt", "Pt", "Pt", "Sc", "Sc", "Sc", "Pt", "Pt", "Pt", "Pt", "Sc", "O", "Sc", "Sc", "Sc", "Sc", "Sc", "O", "O", "O", "O", "O", "O", "O", "O", "O", "Ga", "Ga", "Ga", "O", "O", "Ga", "O", "Ga", "Ga", "Ga", "Ga", "O", "O", "O", "O", "O", "O", "O", "O", "Ga", "Ga", "Ga", "Ga", "O", "O", "O", "O", "Ga", "Ga", "Ga", "Ga", "O", "O", "O", "O", "O", "O", "O", "O", "Ga", "Ga", "Ga", "Ga", "O", "O", "O", "O", "Ga", "Ga", "Ga", "Ga", "O", "O", "O", "O", "O", "O", "O", "O", "Ga", "Ga", "Ga", "Ga", "O", "O", "O", "O", "Ga", "Ga", "Ga", "Ga", "O", "O", "O", "O", "O", "O", "O", "O", "Ga", "Ga", "Ga", "Ga", "O", "O", "O", "O", "Ga", "Ga", "Ga", "Ga", "O", "O", "O", "O", "O", "O", "O", "O", "Ga", "Ga", "Ga", "Ga", "O", "O", "O", "O", "Ga", "Ga", "Ga", "Ga", "O", "O", "O", "O", "O", "O", "O", "O", "Ga", "Ga", "Ga", "Ga", "O", "O", "O", "O", "Ga", "Ga", "Ga", "Ga", "O", "O", "O", "O", "O", "O", "O", "O", "Ga", "Ga", "Ga", "Ga", "O", "O", "Ga", "O", "Ga", "Ga", "Ga", "O", "O", "O", "O", "O", "O", "O", "O", "O", "Sc", "Sc", "Sc", "Sc", "Sc", "O", "Sc", "Pt", "Pt", "Pt", "Pt", "Sc", "Sc", "Sc", "Pt", "Pt", "Pt", "Pt", "Sc", "Sc", "Sc", "Sc", "Pt", "Pt", "Pt", "Pt", "Sc", "Sc", "Sc", "Sc", "Pt", "Pt", "Pt", "Pt", "Sc", "Sc", "Sc", "Sc"], "cartesian_positions_angstrom": [[0.037, 6.263, -15.79], [-3.719, 8.669, -16.109], [-0.215, 0.928, -15.855], [-4.207, 4.398, -15.786], [2.417, 5.1, -15.413], [-5.211, 6.808, -14.947], [-1.131, 8.45, -14.827], [-0.566, 3.729, -15.07], [-2.678, 10.71, -14.448], [-2.506, 6.21, -14.169], [2.224, 7.246, -13.91], [-2.877, 3.711, -13.234], [-5.491, 7.342, -12.959], [0.215, 2.39, -13.006], [-0.164, 5.578, -12.708], [-3.581, 7.794, -12.329], [3.087, 5.178, -12.333], [-5.815, 5.221, -12.331], [1.448, 3.986, -11.988], [-1.259, 3.812, -11.963], [-4.422, 3.859, -11.882], [-3.02, 9.917, -11.741], [-3.137, 6.468, -10.792], [-0.034, 6.246, -10.779], [3.066, 6.119, -10.614], [-6.121, 6.056, -10.565], [0.048, 2.281, -10.102], [1.511, 3.4, -10.199], [-1.48, 3.326, -10.195], [0.054, 9.424, -10.135], [-4.582, 8.477, -10.033], [1.58, 8.437, -9.93], [-3.008, 9.477, -9.943], [-1.484, 8.472, -9.85], [-1.559, 6.548, -9.658], [1.479, 6.545, -9.602], [-4.578, 6.54, -9.5], [-0.006, 0.426, -9.472], [-1.543, 4.681, -8.913], [1.492, 4.669, -8.85], [-4.521, 4.645, -8.824], [-3.04, 10.796, -8.699], [-3.05, 6.74, -8.134], [0.006, 6.729, -8.148], [3.053, 6.744, -8.101], [-6.064, 6.751, -8.091], [-3.039, 4.841, -7.445], [-0.007, 4.869, -7.455], [3.037, 4.875, -7.385], [-1.511, 10.981, -7.372], [-0.007, 2.94, -7.188], [-4.548, 9.067, -7.143], [-3.044, 2.931, -7.122], [-1.52, 9.06, -7.087], [0.0, 8.05, -6.825], [-3.037, 8.055, -6.805], [-1.521, 1.955, -6.809], [-6.078, 8.102, -6.805], [-3.035, 11.365, -6.232], [-4.545, 5.21, -6.259], [1.509, 5.191, -6.268], [-1.52, 5.182, -6.285], [0.001, 7.615, -5.035], [-1.517, 1.505, -5.031], [-3.041, 7.615, -5.027], [-6.078, 7.642, -5.033], [-3.038, 10.878, -4.484], [-4.557, 4.751, -4.484], [1.519, 4.751, -4.484], [-1.519, 4.751, -4.484], [0.0, 3.757, -4.196], [-4.557, 9.885, -4.196], [-3.038, 3.757, -4.196], [-1.519, 9.885, -4.196], [0.0, 1.848, -3.866], [-4.557, 7.976, -3.866], [1.519, 7.976, -3.866], [-1.519, 7.976, -3.866], [-3.038, 12.213, -3.178], [-4.557, 6.085, -3.178], [1.519, 6.085, -3.178], [-1.519, 6.085, -3.178], [0.0, 8.141, -2.462], [-1.519, 2.013, -2.462], [-3.038, 8.141, -2.462], [-6.076, 8.141, -2.462], [0.0, 6.251, -1.775], [3.038, 6.251, -1.775], [-3.038, 6.251, -1.775], [-6.076, 6.251, -1.775], [0.0, 4.341, -1.445], [3.038, 4.341, -1.445], [-3.038, 4.341, -1.445], [-1.519, 10.469, -1.445], [0.0, 9.476, -1.156], [-1.519, 3.348, -1.156], [-3.038, 9.476, -1.156], [1.519, 3.348, -1.156], [0.0, 0.476, -0.616], [-4.557, 6.604, -0.616], [1.519, 6.604, -0.616], [-1.519, 6.604, -0.616], [0.0, 9.008, 0.616], [-1.519, 2.88, 0.616], [-3.038, 9.008, 0.616], [1.519, 2.88, 0.616], [0.0, 0.008, 1.156], [-4.557, 6.136, 1.156], [1.519, 6.136, 1.156], [-1.519, 6.136, 1.156], [0.0, 5.143, 1.445], [3.038, 5.143, 1.445], [-3.038, 5.143, 1.445], [-6.076, 5.143, 1.445], [0.0, 3.233, 1.775], [-4.557, 9.361, 1.775], [-3.038, 3.233, 1.775], [-1.519, 9.361, 1.775], [0.0, 1.343, 2.462], [-4.557, 7.471, 2.462], [1.519, 7.471, 2.462], [-1.519, 7.471, 2.462], [0.0, 9.527, 3.178], [-1.519, 3.399, 3.178], [-3.038, 9.527, 3.178], [1.519, 3.399, 3.178], [0.0, 7.636, 3.866], [-1.519, 1.509, 3.866], [-3.038, 7.636, 3.866], [-6.076, 7.636, 3.866], [0.0, 5.727, 4.196], [3.038, 5.727, 4.196], [-3.038, 5.727, 4.196], [-6.076, 5.727, 4.196], [-4.557, 4.734, 4.484], [-1.519, 4.734, 4.484], [-3.038, 10.861, 4.484], [1.519, 4.734, 4.484], [-0.001, 1.867, 5.032], [-4.558, 7.994, 5.031], [1.519, 7.99, 5.028], [-1.518, 7.99, 5.031], [-4.553, 4.286, 6.264], [-1.522, 4.302, 6.27], [-3.033, 10.414, 6.276], [1.513, 4.301, 6.272], [0.005, 1.382, 6.796], [1.516, 7.539, 6.798], [-4.558, 7.548, 6.808], [-1.521, 7.584, 6.818], [-6.07, 6.536, 7.115], [3.033, 6.55, 7.13], [-3.031, 6.582, 7.158], [-0.008, 6.585, 7.179], [-0.006, 4.673, 7.407], [-3.048, 4.662, 7.413], [3.046, 4.632, 7.43], [-1.513, 10.745, 7.444], [-0.019, 2.746, 8.106], [-4.574, 8.878, 8.123], [-3.033, 2.742, 8.113], [-1.479, 8.882, 8.146], [-4.513, 4.846, 8.818], [1.486, 4.819, 8.826], [-1.518, 4.835, 8.826], [-3.081, 10.938, 8.87], [-1.52, 2.863, 9.41], [1.477, 2.904, 9.452], [0.015, 9.08, 9.571], [-3.102, 9.129, 9.669], [-6.12, 7.152, 9.848], [3.069, 7.127, 9.932], [-4.572, 6.2, 10.104], [-3.02, 7.23, 10.059], [-1.514, 6.172, 10.106], [1.59, 6.081, 10.176], [-3.02, 12.251, 10.229], [0.054, 7.148, 10.181], [-1.494, 9.514, 10.646], [-2.975, 3.204, 10.688], [-4.736, 9.337, 10.74], [-0.054, 3.318, 10.786], [-4.545, 5.721, 11.853], [-2.935, 11.625, 11.94], [1.663, 5.568, 11.98], [-1.52, 5.679, 11.939], [-1.674, 3.628, 12.098], [1.619, 3.44, 12.36], [-1.388, 10.373, 12.446], [0.086, 6.776, 12.796], [-3.153, 6.869, 12.965], [-1.332, 8.159, 13.11], [3.369, 5.853, 13.443], [-0.562, 2.224, 14.062], [-4.076, 9.333, 14.248], [-4.232, 4.928, 14.513], [0.803, 5.904, 15.056], [-1.326, 8.736, 15.066], [-5.713, 7.317, 15.021], [-1.727, 4.274, 15.244], [-2.488, 11.258, 15.873], [-3.101, 7.054, 16.169], [1.159, 8.352, 16.252], [0.867, 3.499, 16.178], [-0.654, 6.321, 17.148], [-0.871, 1.396, 16.793], [-4.217, 9.475, 16.968], [-4.42, 4.785, 17.068], [2.056, 5.75, 17.985], [-5.692, 7.254, 17.866], [-1.681, 8.99, 17.944], [-1.874, 3.906, 17.967], [-2.987, 6.94, 19.189], [0.809, 8.184, 19.016], [0.711, 3.46, 18.858], [-2.796, 11.4, 18.863], [-0.47, 5.79, 19.737], [-0.953, 1.542, 19.815], [-4.221, 9.319, 20.053], [-4.731, 4.85, 19.65], [-5.84, 7.139, 20.826], [-1.554, 9.288, 21.264], [-2.24, 3.909, 20.73], [2.086, 5.639, 20.73]]}}, {"contact_face": "(210)", "contact_strains_percent": [4.7, -1.7], "area_angstrom2": 74.5, "formula": "Ga64O105Pt23Sc27", "electron_barrier_eV": -0.01, "hole_barrier_eV": 4.19, "interface_energy_J_per_m2": -2.3, "k_mesh": [4, 4, 1], "largest_force_eV_per_angstrom": 0.074, "relaxation_settled": true, "thickest_mixed_layer_angstrom": 1.5, "contact_atoms": 50, "contact_atoms_over_3.6_angstrom_from_the_semiconductors": 27, "structure_from_the_learned_potential": {"lattice_angstrom": [[4.557, 6.128, 0.0], [-7.596, 6.128, 0.0], [0.06, 0.81, 36.412]], "species": ["Sc", "Sc", "Sc", "Pt", "Pt", "Pt", "Pt", "O", "Pt", "Sc", "Sc", "Sc", "Sc", "Sc", "Sc", "O", "O", "O", "O", "O", "O", "O", "O", "Ga", "Ga", "Ga", "O", "O", "O", "O", "Ga", "Ga", "Ga", "Ga", "Ga", "O", "O", "O", "O", "O", "O", "O", "O", "Ga", "Ga", "Ga", "Ga", "O", "O", "O", "O", "Ga", "Ga", "Ga", "Ga", "O", "O", "O", "O", "O", "O", "O", "O", "Ga", "Ga", "Ga", "Ga", "O", "O", "O", "O", "Ga", "Ga", "Ga", "Ga", "O", "O", "O", "O", "O", "O", "O", "O", "Ga", "Ga", "Ga", "Ga", "O", "O", "O", "O", "Ga", "Ga", "Ga", "Ga", "O", "O", "O", "O", "O", "O", "O", "O", "Ga", "Ga", "Ga", "Ga", "O", "O", "O", "O", "Ga", "Ga", "Ga", "Ga", "O", "O", "O", "O", "O", "O", "O", "O", "Ga", "Ga", "Ga", "Ga", "O", "O", "O", "O", "Ga", "Ga", "Ga", "Ga", "O", "O", "O", "O", "O", "O", "O", "O", "Ga", "Ga", "Ga", "Ga", "O", "O", "O", "O", "Ga", "Ga", "Ga", "Ga", "O", "O", "O", "O", "O", "O", "O", "O", "Ga", "Ga", "Ga", "Ga", "O", "O", "Ga", "O", "Ga", "O", "Ga", "Ga", "O", "O", "O", "O", "O", "O", "O", "O", "Sc", "Sc", "Sc", "Sc", "Sc", "Sc", "Pt", "Pt", "Pt", "Pt", "Pt", "Pt", "Sc", "Sc", "Sc", "Pt", "Pt", "Pt", "Sc", "Sc", "Sc", "Pt", "Pt", "Pt", "Sc", "Sc", "Sc", "Pt", "Pt", "Pt", "Sc", "Sc", "Sc", "Pt", "Pt", "Pt"], "cartesian_positions_angstrom": [[-1.053, 2.111, -15.444], [-5.896, 6.137, -15.325], [-3.569, 4.18, -15.2], [-1.65, 9.279, -14.76], [3.737, 5.643, -14.517], [1.003, 7.717, -14.33], [-1.713, 6.496, -14.181], [-4.695, 5.317, -13.773], [0.779, 1.75, -13.63], [-4.436, 9.524, -13.319], [0.077, 5.055, -12.661], [-6.295, 5.181, -12.418], [-1.564, 1.445, -12.403], [-3.117, 5.113, -12.346], [-1.006, 8.089, -12.208], [-2.863, 9.629, -11.915], [1.663, 3.975, -11.976], [-1.494, 3.82, -11.875], [-4.665, 3.838, -11.67], [-0.085, 6.359, -10.98], [3.04, 6.361, -10.81], [-3.04, 6.224, -10.709], [-6.08, 6.118, -10.683], [1.544, 3.331, -10.255], [-3.059, 9.404, -10.081], [-1.47, 3.353, -10.053], [0.028, 2.311, -10.041], [-1.479, 8.402, -9.972], [-4.582, 8.417, -9.961], [1.563, 8.442, -9.971], [0.05, 9.468, -9.893], [1.515, 6.519, -9.624], [-0.009, 0.412, -9.558], [-4.585, 6.548, -9.53], [-1.531, 6.516, -9.5], [1.482, 4.679, -8.965], [-3.071, 10.78, -8.872], [-1.5, 4.689, -8.829], [-4.536, 4.714, -8.74], [0.014, 6.745, -8.21], [3.038, 6.724, -8.169], [-6.097, 6.734, -8.137], [-3.027, 6.756, -8.134], [3.037, 4.85, -7.435], [0.014, 4.839, -7.422], [-1.524, 11.005, -7.369], [-3.042, 4.882, -7.339], [-1.505, 9.063, -7.223], [-3.04, 2.934, -7.208], [-0.013, 2.921, -7.227], [-4.564, 9.062, -7.207], [-1.524, 1.927, -6.822], [-6.084, 8.082, -6.816], [0.004, 8.059, -6.818], [-3.038, 8.099, -6.805], [-3.051, 11.32, -6.284], [-4.563, 5.24, -6.25], [1.519, 5.187, -6.305], [-1.498, 5.217, -6.28], [0.0, 7.606, -5.067], [-1.523, 1.484, -5.065], [-3.034, 7.622, -5.06], [-6.081, 7.622, -5.062], [-3.038, 10.878, -4.484], [-4.557, 4.751, -4.484], [1.519, 4.751, -4.484], [-1.519, 4.751, -4.484], [0.0, 3.757, -4.196], [-4.557, 9.885, -4.196], [-3.038, 3.757, -4.196], [-1.519, 9.885, -4.196], [0.0, 1.848, -3.866], [-4.557, 7.976, -3.866], [1.519, 7.976, -3.866], [-1.519, 7.976, -3.866], [-3.038, 12.213, -3.178], [-4.557, 6.085, -3.178], [1.519, 6.085, -3.178], [-1.519, 6.085, -3.178], [0.0, 8.141, -2.462], [-1.519, 2.013, -2.462], [-3.038, 8.141, -2.462], [-6.076, 8.141, -2.462], [0.0, 6.251, -1.775], [3.038, 6.251, -1.775], [-3.038, 6.251, -1.775], [-6.076, 6.251, -1.775], [0.0, 4.341, -1.445], [3.038, 4.341, -1.445], [-3.038, 4.341, -1.445], [-1.519, 10.469, -1.445], [0.0, 9.476, -1.156], [-1.519, 3.348, -1.156], [-3.038, 9.476, -1.156], [1.519, 3.348, -1.156], [0.0, 0.476, -0.616], [-4.557, 6.604, -0.616], [1.519, 6.604, -0.616], [-1.519, 6.604, -0.616], [0.0, 9.008, 0.616], [-1.519, 2.88, 0.616], [-3.038, 9.008, 0.616], [1.519, 2.88, 0.616], [0.0, 0.008, 1.156], [-4.557, 6.136, 1.156], [1.519, 6.136, 1.156], [-1.519, 6.136, 1.156], [0.0, 5.143, 1.445], [3.038, 5.143, 1.445], [-3.038, 5.143, 1.445], [-6.076, 5.143, 1.445], [0.0, 3.233, 1.775], [-4.557, 9.361, 1.775], [-3.038, 3.233, 1.775], [-1.519, 9.361, 1.775], [0.0, 1.343, 2.462], [-4.557, 7.471, 2.462], [1.519, 7.471, 2.462], [-1.519, 7.471, 2.462], [0.0, 9.527, 3.178], [-1.519, 3.399, 3.178], [-3.038, 9.527, 3.178], [1.519, 3.399, 3.178], [0.0, 7.636, 3.866], [-1.519, 1.509, 3.866], [-3.038, 7.636, 3.866], [-6.076, 7.636, 3.866], [0.0, 5.727, 4.196], [3.038, 5.727, 4.196], [-3.038, 5.727, 4.196], [-6.076, 5.727, 4.196], [-4.557, 4.734, 4.484], [-1.519, 4.734, 4.484], [-3.038, 10.861, 4.484], [1.519, 4.734, 4.484], [-0.003, 1.865, 5.057], [-4.555, 8.004, 5.052], [1.519, 7.99, 5.07], [-1.516, 8.004, 5.059], [-4.562, 4.279, 6.293], [-1.533, 4.257, 6.269], [-3.025, 10.429, 6.289], [1.523, 4.277, 6.265], [0.004, 1.4, 6.806], [-4.551, 7.543, 6.806], [-1.518, 7.553, 6.814], [1.516, 7.539, 6.825], [-3.033, 6.555, 7.186], [-6.066, 6.56, 7.191], [-0.007, 6.556, 7.218], [3.038, 6.564, 7.251], [-0.003, 4.615, 7.362], [3.045, 4.626, 7.388], [-3.051, 4.634, 7.4], [-1.512, 10.774, 7.435], [-4.544, 8.888, 8.121], [-0.006, 2.736, 8.133], [-1.513, 8.873, 8.171], [-3.055, 2.728, 8.197], [1.52, 4.814, 8.786], [-1.54, 4.797, 8.782], [-2.999, 10.961, 8.873], [-4.568, 4.81, 8.914], [-1.538, 2.958, 9.516], [1.54, 2.947, 9.52], [-3.008, 9.059, 9.539], [-0.006, 9.092, 9.621], [-3.058, 7.154, 9.955], [-6.069, 7.202, 9.965], [1.516, 6.124, 10.038], [-0.009, 7.148, 10.071], [-1.556, 6.123, 10.01], [3.017, 7.216, 10.131], [-7.571, 6.186, 10.106], [-4.578, 6.166, 10.194], [-4.522, 9.462, 10.646], [-0.02, 3.342, 10.645], [-1.525, 9.201, 10.844], [-3.011, 3.286, 10.828], [1.704, 5.536, 11.822], [-1.576, 5.697, 11.853], [-4.642, 5.562, 11.936], [-3.138, 11.972, 11.938], [0.046, 4.407, 12.276], [-4.274, 10.194, 12.444], [2.812, 7.215, 12.585], [-1.399, 7.89, 12.392], [-3.163, 4.317, 12.544], [-6.088, 6.113, 13.257], [-3.695, 7.794, 13.779], [1.33, 2.738, 13.894], [-1.339, 3.176, 14.272], [0.652, 7.949, 14.288], [-1.809, 9.952, 14.618], [3.345, 5.982, 14.931], [0.748, 5.298, 15.352], [-1.746, 7.291, 15.493], [-4.285, 9.472, 15.664], [-4.343, 6.613, 16.381], [-1.778, 4.763, 16.457], [0.708, 2.318, 16.46], [-4.346, 3.78, 16.438], [-1.939, 1.762, 16.702], [-6.86, 5.736, 16.752], [-2.318, 9.028, 17.583], [0.119, 7.062, 17.574], [2.475, 5.192, 17.66], [-2.618, 6.208, 18.503], [-0.015, 4.167, 18.312], [-5.092, 8.249, 18.449], [-5.166, 5.122, 18.937], [-2.875, 3.247, 18.92], [-0.248, 1.25, 18.942], [-0.787, 8.518, 19.763], [1.73, 6.619, 19.975], [-3.309, 10.807, 19.705], [-3.607, 8.365, 20.684], [-0.732, 5.529, 20.496], [1.721, 3.925, 20.497]]}, "structure_relaxed_in_r2scan": {"lattice_angstrom": [[4.557, 6.128, 0.0], [-7.596, 6.128, 0.0], [0.057, 0.813, 36.448]], "species": ["Sc", "Sc", "Sc", "Pt", "Pt", "Pt", "Pt", "O", "Pt", "Sc", "Sc", "Sc", "Sc", "Sc", "Sc", "O", "O", "O", "O", "O", "O", "O", "O", "Ga", "Ga", "Ga", "O", "O", "O", "O", "Ga", "Ga", "Ga", "Ga", "Ga", "O", "O", "O", "O", "O", "O", "O", "O", "Ga", "Ga", "Ga", "Ga", "O", "O", "O", "O", "Ga", "Ga", "Ga", "Ga", "O", "O", "O", "O", "O", "O", "O", "O", "Ga", "Ga", "Ga", "Ga", "O", "O", "O", "O", "Ga", "Ga", "Ga", "Ga", "O", "O", "O", "O", "O", "O", "O", "O", "Ga", "Ga", "Ga", "Ga", "O", "O", "O", "O", "Ga", "Ga", "Ga", "Ga", "O", "O", "O", "O", "O", "O", "O", "O", "Ga", "Ga", "Ga", "Ga", "O", "O", "O", "O", "Ga", "Ga", "Ga", "Ga", "O", "O", "O", "O", "O", "O", "O", "O", "Ga", "Ga", "Ga", "Ga", "O", "O", "O", "O", "Ga", "Ga", "Ga", "Ga", "O", "O", "O", "O", "O", "O", "O", "O", "Ga", "Ga", "Ga", "Ga", "O", "O", "O", "O", "Ga", "Ga", "Ga", "Ga", "O", "O", "O", "O", "O", "O", "O", "O", "Ga", "Ga", "Ga", "Ga", "O", "O", "Ga", "O", "Ga", "O", "Ga", "Ga", "O", "O", "O", "O", "O", "O", "O", "O", "Sc", "Sc", "Sc", "Sc", "Sc", "Sc", "Pt", "Pt", "Pt", "Pt", "Pt", "Pt", "Sc", "Sc", "Sc", "Pt", "Pt", "Pt", "Sc", "Sc", "Sc", "Pt", "Pt", "Pt", "Sc", "Sc", "Sc", "Pt", "Pt", "Pt", "Sc", "Sc", "Sc", "Pt", "Pt", "Pt"], "cartesian_positions_angstrom": [[-0.974, 2.089, -15.469], [-5.779, 6.14, -15.344], [-3.605, 4.028, -15.172], [-1.856, 9.262, -14.615], [3.774, 5.623, -14.594], [1.172, 7.566, -14.374], [-1.752, 6.527, -14.118], [-4.615, 5.281, -13.804], [0.844, 1.765, -13.664], [-4.438, 9.59, -13.288], [0.054, 4.675, -13.104], [-6.252, 5.158, -12.428], [-1.518, 1.423, -12.431], [-3.065, 5.111, -12.348], [-0.546, 7.89, -12.281], [-3.067, 9.946, -11.812], [1.622, 4.023, -11.955], [-1.509, 3.709, -11.906], [-4.66, 3.826, -11.69], [-0.069, 6.37, -10.846], [3.04, 6.427, -10.754], [-3.074, 6.136, -10.646], [-6.086, 6.126, -10.658], [1.538, 3.372, -10.261], [-3.073, 9.436, -10.08], [-1.487, 3.347, -10.07], [0.04, 2.354, -9.946], [-1.522, 8.422, -9.979], [-4.593, 8.439, -9.911], [1.518, 8.484, -9.9], [-0.009, 9.498, -9.915], [1.481, 6.533, -9.656], [-0.01, 0.436, -9.559], [-4.598, 6.564, -9.538], [-1.535, 6.527, -9.538], [1.506, 4.7, -8.911], [-3.062, 10.794, -8.813], [-1.504, 4.684, -8.81], [-4.564, 4.708, -8.705], [-0.004, 6.746, -8.147], [3.047, 6.743, -8.122], [-6.096, 6.749, -8.101], [-3.032, 6.756, -8.102], [3.032, 4.876, -7.448], [0.011, 4.865, -7.435], [-1.535, 11.019, -7.378], [-3.043, 4.893, -7.363], [-1.511, 9.076, -7.139], [-3.042, 2.954, -7.11], [-0.01, 2.954, -7.128], [-4.562, 9.086, -7.122], [-1.522, 1.942, -6.817], [-6.082, 8.096, -6.815], [0.002, 8.065, -6.814], [-3.041, 8.097, -6.807], [-3.052, 11.34, -6.252], [-4.565, 5.252, -6.227], [1.517, 5.203, -6.275], [-1.507, 5.225, -6.255], [-0.0, 7.625, -5.033], [-1.521, 1.502, -5.032], [-3.036, 7.637, -5.03], [-6.079, 7.639, -5.033], [-3.038, 10.878, -4.484], [-4.557, 4.751, -4.484], [1.519, 4.751, -4.484], [-1.519, 4.751, -4.484], [0.0, 3.757, -4.196], [-4.557, 9.885, -4.196], [-3.038, 3.757, -4.196], [-1.519, 9.885, -4.196], [0.0, 1.848, -3.866], [-4.557, 7.976, -3.866], [1.519, 7.976, -3.866], [-1.519, 7.976, -3.866], [-3.038, 12.213, -3.178], [-4.557, 6.085, -3.178], [1.519, 6.085, -3.178], [-1.519, 6.085, -3.178], [0.0, 8.141, -2.462], [-1.519, 2.013, -2.462], [-3.038, 8.141, -2.462], [-6.076, 8.141, -2.462], [0.0, 6.251, -1.775], [3.038, 6.251, -1.775], [-3.038, 6.251, -1.775], [-6.076, 6.251, -1.775], [0.0, 4.341, -1.445], [3.038, 4.341, -1.445], [-3.038, 4.341, -1.445], [-1.519, 10.469, -1.445], [0.0, 9.476, -1.156], [-1.519, 3.348, -1.156], [-3.038, 9.476, -1.156], [1.519, 3.348, -1.156], [0.0, 0.476, -0.616], [-4.557, 6.604, -0.616], [1.519, 6.604, -0.616], [-1.519, 6.604, -0.616], [0.0, 9.008, 0.616], [-1.519, 2.88, 0.616], [-3.038, 9.008, 0.616], [1.519, 2.88, 0.616], [0.0, 0.008, 1.156], [-4.557, 6.136, 1.156], [1.519, 6.136, 1.156], [-1.519, 6.136, 1.156], [0.0, 5.143, 1.445], [3.038, 5.143, 1.445], [-3.038, 5.143, 1.445], [-6.076, 5.143, 1.445], [0.0, 3.233, 1.775], [-4.557, 9.361, 1.775], [-3.038, 3.233, 1.775], [-1.519, 9.361, 1.775], [0.0, 1.343, 2.462], [-4.557, 7.471, 2.462], [1.519, 7.471, 2.462], [-1.519, 7.471, 2.462], [0.0, 9.527, 3.178], [-1.519, 3.399, 3.178], [-3.038, 9.527, 3.178], [1.519, 3.399, 3.178], [0.0, 7.636, 3.866], [-1.519, 1.509, 3.866], [-3.038, 7.636, 3.866], [-6.076, 7.636, 3.866], [0.0, 5.727, 4.196], [3.038, 5.727, 4.196], [-3.038, 5.727, 4.196], [-6.076, 5.727, 4.196], [-4.557, 4.734, 4.484], [-1.519, 4.734, 4.484], [-3.038, 10.861, 4.484], [1.519, 4.734, 4.484], [-0.002, 1.852, 5.026], [-4.556, 7.991, 5.024], [1.519, 7.98, 5.038], [-1.518, 7.993, 5.028], [-4.562, 4.272, 6.269], [-1.531, 4.252, 6.245], [-3.028, 10.423, 6.266], [1.525, 4.269, 6.242], [0.005, 1.406, 6.805], [-4.554, 7.542, 6.806], [-1.522, 7.552, 6.81], [1.515, 7.543, 6.822], [-3.036, 6.54, 7.095], [-6.069, 6.546, 7.108], [-0.007, 6.547, 7.124], [3.038, 6.558, 7.167], [0.0, 4.607, 7.377], [3.048, 4.62, 7.405], [-3.053, 4.625, 7.411], [-1.513, 10.766, 7.449], [-4.545, 8.885, 8.089], [-0.003, 2.743, 8.096], [-1.524, 8.874, 8.131], [-3.047, 2.736, 8.158], [1.535, 4.826, 8.751], [-1.539, 4.81, 8.75], [-3.003, 10.964, 8.849], [-4.58, 4.809, 8.872], [-1.539, 2.966, 9.539], [1.548, 2.944, 9.534], [-3.005, 9.043, 9.553], [0.003, 9.09, 9.632], [-3.072, 7.126, 9.869], [-6.071, 7.188, 9.905], [1.538, 6.127, 10.04], [0.008, 7.136, 9.975], [-1.55, 6.131, 10.007], [3.031, 7.224, 10.088], [-7.573, 6.179, 10.131], [-4.584, 6.155, 10.2], [-4.517, 9.456, 10.623], [-0.003, 3.394, 10.588], [-1.521, 9.154, 10.799], [-3.021, 3.337, 10.772], [1.703, 5.516, 11.781], [-1.566, 5.702, 11.822], [-4.666, 5.517, 11.91], [-3.13, 11.929, 11.932], [0.044, 4.398, 12.28], [-4.291, 10.157, 12.471], [2.794, 7.148, 12.704], [-1.379, 7.865, 12.432], [-3.166, 4.294, 12.582], [-6.091, 6.055, 13.279], [-3.708, 7.753, 13.752], [1.316, 2.704, 13.866], [-1.349, 3.185, 14.247], [0.606, 7.942, 14.368], [-1.78, 9.868, 14.566], [3.288, 5.881, 14.95], [0.701, 5.21, 15.393], [-1.787, 7.224, 15.54], [-4.282, 9.405, 15.64], [-4.352, 6.556, 16.394], [-1.799, 4.707, 16.504], [0.661, 2.373, 16.452], [-4.376, 3.75, 16.482], [-1.977, 1.712, 16.71], [-6.888, 5.745, 16.764], [-2.31, 9.074, 17.601], [0.062, 7.043, 17.622], [2.51, 5.103, 17.657], [-2.643, 6.236, 18.584], [-0.019, 4.183, 18.355], [-5.112, 8.283, 18.409], [-5.144, 5.083, 18.951], [-2.831, 3.226, 18.987], [-0.212, 1.25, 18.94], [-0.758, 8.544, 19.85], [1.759, 6.592, 19.905], [-3.263, 10.83, 19.72], [-3.495, 8.302, 20.518], [-0.704, 5.534, 20.588], [1.776, 3.938, 20.525]]}}, {"contact_face": "(110)", "contact_strains_percent": [-1.9, -6.7], "area_angstrom2": 55.9, "formula": "Ga49O80Pt22Sc24", "electron_barrier_eV": 0.03, "hole_barrier_eV": 4.16, "interface_energy_J_per_m2": -2.48, "rough_electron_barriers_at_the_semiconductors_upper_and_lower_faces_from_the_field_in_its_middle_eV": [0.09, -0.03], "k_mesh": [4, 4, 1], "largest_force_eV_per_angstrom": 0.12, "relaxation_settled": true, "thickest_mixed_layer_angstrom": 2.1, "contact_atoms": 46, "contact_atoms_over_3.6_angstrom_from_the_semiconductors": 21, "structure_from_the_learned_potential": {"lattice_angstrom": [[4.557, 6.128, 0.0], [-4.557, 6.128, 0.0], [1.534, -3.211, 39.643]], "species": ["Pt", "Pt", "Pt", "Pt", "Sc", "Sc", "Sc", "Sc", "O", "Pt", "Pt", "Pt", "O", "Sc", "Sc", "Sc", "Sc", "O", "O", "O", "O", "O", "O", "Ga", "Ga", "O", "O", "O", "Ga", "Ga", "Ga", "Ga", "O", "O", "O", "O", "O", "O", "Ga", "Ga", "Ga", "O", "O", "O", "Ga", "Ga", "Ga", "O", "O", "O", "O", "O", "O", "Ga", "Ga", "Ga", "O", "O", "O", "Ga", "Ga", "Ga", "O", "O", "O", "O", "O", "O", "Ga", "Ga", "Ga", "O", "O", "O", "Ga", "Ga", "Ga", "O", "O", "O", "O", "O", "O", "Ga", "Ga", "Ga", "O", "O", "O", "Ga", "Ga", "Ga", "O", "O", "O", "O", "O", "O", "Ga", "Ga", "Ga", "O", "O", "O", "Ga", "Ga", "Ga", "O", "O", "O", "O", "O", "O", "Ga", "Ga", "Ga", "O", "O", "O", "Ga", "Ga", "Ga", "O", "O", "O", "O", "O", "O", "Ga", "Ga", "Ga", "Ga", "Ga", "O", "O", "O", "Ga", "O", "O", "O", "O", "O", "Sc", "Sc", "Sc", "Sc", "Ga", "Pt", "Pt", "Pt", "O", "Sc", "Sc", "Sc", "Pt", "Sc", "Pt", "Pt", "Pt", "Sc", "Pt", "Sc", "Pt", "Sc", "Pt", "Sc", "Pt", "Sc", "Pt", "Sc", "Pt", "Sc", "Pt", "Sc", "Pt"], "cartesian_positions_angstrom": [[-1.353, 4.228, -16.813], [3.076, 7.274, -16.757], [-1.43, 10.362, -16.719], [-1.33, 7.304, -16.782], [0.881, 2.522, -16.511], [0.822, 5.708, -16.377], [0.92, 8.959, -16.061], [-2.85, 5.896, -14.868], [1.138, 10.132, -14.434], [1.294, 3.966, -14.412], [1.937, 6.678, -14.201], [-0.158, 1.574, -14.214], [-1.731, 6.443, -13.316], [1.564, 9.036, -12.851], [-0.233, 5.322, -12.516], [3.138, 5.083, -12.386], [-2.862, 7.726, -12.274], [-1.482, 3.823, -11.925], [-0.038, 9.831, -11.901], [1.6, 3.818, -11.786], [-3.066, 6.385, -10.772], [-0.008, 6.167, -10.73], [3.048, 6.13, -10.722], [-1.489, 3.337, -10.142], [-0.005, 9.416, -10.093], [1.544, 8.413, -10.128], [-1.546, 8.418, -9.976], [0.021, 2.324, -9.969], [1.519, 3.383, -9.973], [1.52, 6.542, -9.578], [0.005, 0.407, -9.55], [-1.539, 6.515, -9.538], [0.018, 10.776, -8.859], [-1.541, 4.658, -8.863], [1.516, 4.718, -8.768], [3.05, 6.748, -8.162], [-0.007, 6.753, -8.161], [-3.041, 6.724, -8.133], [-3.042, 4.836, -7.417], [3.04, 4.872, -7.382], [0.0, 4.874, -7.378], [1.518, 9.038, -7.225], [-1.529, 9.063, -7.195], [0.01, 2.94, -7.185], [3.045, 8.075, -6.82], [-0.008, 8.073, -6.816], [-3.039, 8.061, -6.806], [-1.526, 5.197, -6.28], [0.005, 11.325, -6.278], [1.52, 5.238, -6.259], [3.039, 7.621, -5.059], [-0.002, 7.619, -5.057], [-3.038, 7.608, -5.05], [-1.519, 4.751, -4.484], [0.0, 10.878, -4.484], [1.519, 4.751, -4.484], [-1.519, 9.885, -4.196], [0.0, 3.757, -4.196], [1.519, 9.885, -4.196], [-1.519, 7.976, -3.866], [0.0, 1.848, -3.866], [1.519, 7.976, -3.866], [-1.519, 6.085, -3.178], [0.0, 12.213, -3.178], [1.519, 6.085, -3.178], [3.038, 8.141, -2.462], [0.0, 8.141, -2.462], [-3.038, 8.141, -2.462], [3.038, 6.251, -1.775], [0.0, 6.251, -1.775], [-3.038, 6.251, -1.775], [3.038, 4.341, -1.445], [0.0, 4.341, -1.445], [-3.038, 4.341, -1.445], [-1.519, 3.348, -1.156], [0.0, 9.476, -1.156], [1.519, 3.348, -1.156], [-1.519, 6.604, -0.616], [0.0, 0.476, -0.616], [1.519, 6.604, -0.616], [-1.519, 2.88, 0.616], [0.0, 9.008, 0.616], [1.519, 2.88, 0.616], [-1.519, 6.136, 1.156], [0.0, 0.008, 1.156], [1.519, 6.136, 1.156], [3.038, 5.143, 1.445], [0.0, 5.143, 1.445], [-3.038, 5.143, 1.445], [-1.519, 9.361, 1.775], [0.0, 3.233, 1.775], [1.519, 9.361, 1.775], [-1.519, 7.471, 2.462], [0.0, 1.343, 2.462], [1.519, 7.471, 2.462], [-1.519, 3.399, 3.178], [0.0, 9.527, 3.178], [1.519, 3.399, 3.178], [3.038, 7.636, 3.866], [0.0, 7.636, 3.866], [-3.038, 7.636, 3.866], [3.038, 5.727, 4.196], [0.0, 5.727, 4.196], [-3.038, 5.727, 4.196], [-1.519, 4.734, 4.484], [0.0, 10.861, 4.484], [1.519, 4.734, 4.484], [-1.523, 8.002, 5.065], [0.006, 1.879, 5.054], [1.521, 7.965, 5.076], [-1.502, 4.256, 6.255], [-0.029, 10.371, 6.257], [1.523, 4.326, 6.31], [0.017, 1.445, 6.81], [-1.526, 7.558, 6.822], [1.528, 7.493, 6.837], [-3.039, 6.542, 7.19], [3.078, 6.564, 7.24], [-0.021, 6.561, 7.24], [-3.044, 4.582, 7.317], [0.003, 4.64, 7.426], [3.025, 4.639, 7.44], [0.014, 2.782, 8.139], [1.518, 8.848, 8.138], [-1.534, 8.866, 8.209], [0.004, 10.873, 8.745], [-1.537, 4.784, 8.751], [1.575, 4.889, 9.029], [-1.531, 2.958, 9.528], [0.031, 9.051, 9.54], [1.525, 3.052, 9.607], [4.49, 6.13, 9.858], [-1.59, 6.172, 9.881], [-3.116, 7.232, 9.925], [3.043, 7.236, 10.097], [-0.042, 7.181, 10.106], [1.512, 6.158, 10.65], [1.51, 9.486, 10.693], [-0.014, 3.228, 10.764], [-1.386, 9.292, 10.945], [-0.012, 11.806, 11.685], [-1.634, 5.74, 11.693], [-0.122, 1.643, 12.031], [-0.912, 7.496, 12.229], [-2.924, 4.406, 12.374], [3.035, 4.483, 12.608], [0.214, 4.261, 13.22], [1.315, 6.564, 13.333], [-2.758, 8.465, 13.82], [-1.624, 2.612, 13.879], [0.093, 10.417, 13.864], [0.196, 8.767, 15.2], [0.172, 11.759, 15.515], [0.084, 5.702, 15.741], [2.414, 7.079, 16.029], [0.098, 2.609, 15.912], [-2.104, 7.22, 16.097], [2.35, 4.145, 16.155], [-2.16, 4.147, 16.199], [2.38, 5.663, 18.42], [0.097, 10.242, 17.957], [2.336, 8.666, 18.35], [0.087, 0.999, 18.083], [-2.193, 5.659, 18.388], [0.094, 4.126, 18.257], [-2.143, 8.727, 18.38], [0.094, 7.209, 18.049], [0.16, 5.673, 20.666], [2.39, 4.07, 20.843], [0.144, 8.679, 20.661], [2.375, 7.177, 21.08], [0.046, 11.737, 20.62], [-2.171, 4.104, 20.696], [0.058, 2.545, 20.638], [-2.178, 7.168, 20.795]]}, "structure_relaxed_in_r2scan": {"lattice_angstrom": [[4.557, 6.128, 0.0], [-4.557, 6.128, 0.0], [1.572, -3.214, 39.708]], "species": ["Pt", "Pt", "Pt", "Pt", "Sc", "Sc", "Sc", "Sc", "O", "Pt", "Pt", "Pt", "O", "Sc", "Sc", "Sc", "Sc", "O", "O", "O", "O", "O", "O", "Ga", "Ga", "O", "O", "O", "Ga", "Ga", "Ga", "Ga", "O", "O", "O", "O", "O", "O", "Ga", "Ga", "Ga", "O", "O", "O", "Ga", "Ga", "Ga", "O", "O", "O", "O", "O", "O", "Ga", "Ga", "Ga", "O", "O", "O", "Ga", "Ga", "Ga", "O", "O", "O", "O", "O", "O", "Ga", "Ga", "Ga", "O", "O", "O", "Ga", "Ga", "Ga", "O", "O", "O", "O", "O", "O", "Ga", "Ga", "Ga", "O", "O", "O", "Ga", "Ga", "Ga", "O", "O", "O", "O", "O", "O", "Ga", "Ga", "Ga", "O", "O", "O", "Ga", "Ga", "Ga", "O", "O", "O", "O", "O", "O", "Ga", "Ga", "Ga", "O", "O", "O", "Ga", "Ga", "Ga", "O", "O", "O", "O", "O", "O", "Ga", "Ga", "Ga", "Ga", "Ga", "O", "O", "O", "Ga", "O", "O", "O", "O", "O", "Sc", "Sc", "Sc", "Sc", "Ga", "Pt", "Pt", "Pt", "O", "Sc", "Sc", "Sc", "Pt", "Sc", "Pt", "Pt", "Pt", "Sc", "Pt", "Sc", "Pt", "Sc", "Pt", "Sc", "Pt", "Sc", "Pt", "Sc", "Pt", "Sc", "Pt", "Sc", "Pt"], "cartesian_positions_angstrom": [[-1.425, 4.235, -16.823], [2.962, 7.363, -16.704], [-1.487, 10.369, -16.708], [-1.378, 7.316, -16.761], [0.818, 2.488, -16.564], [0.763, 5.705, -16.363], [0.825, 9.023, -16.12], [-2.864, 5.863, -14.864], [1.088, 10.1, -14.424], [1.18, 3.885, -14.427], [1.906, 6.623, -14.155], [-0.184, 1.48, -14.202], [-1.741, 6.417, -13.309], [1.58, 9.036, -12.87], [-0.209, 5.336, -12.543], [3.153, 5.101, -12.4], [-2.895, 7.744, -12.364], [-1.495, 3.852, -11.892], [-0.024, 9.833, -11.877], [1.615, 3.822, -11.761], [-3.059, 6.446, -10.752], [-0.007, 6.171, -10.701], [3.063, 6.117, -10.683], [-1.49, 3.359, -10.136], [0.011, 9.436, -10.089], [1.554, 8.426, -10.041], [-1.514, 8.452, -9.862], [0.008, 2.354, -9.874], [1.531, 3.372, -9.976], [1.524, 6.541, -9.595], [0.012, 0.431, -9.558], [-1.532, 6.54, -9.563], [0.035, 10.795, -8.827], [-1.538, 4.682, -8.834], [1.521, 4.712, -8.748], [3.056, 6.753, -8.125], [-0.002, 6.753, -8.123], [-3.04, 6.739, -8.098], [-3.037, 4.862, -7.425], [3.044, 4.89, -7.393], [0.002, 4.892, -7.392], [1.522, 9.064, -7.147], [-1.521, 9.09, -7.103], [0.008, 2.964, -7.103], [3.047, 8.085, -6.817], [-0.003, 8.082, -6.814], [-3.036, 8.08, -6.803], [-1.524, 5.211, -6.258], [0.007, 11.339, -6.256], [1.523, 5.248, -6.238], [3.04, 7.635, -5.034], [-0.0, 7.634, -5.032], [-3.038, 7.626, -5.026], [-1.519, 4.751, -4.484], [0.0, 10.878, -4.484], [1.519, 4.751, -4.484], [-1.519, 9.885, -4.196], [0.0, 3.757, -4.196], [1.519, 9.885, -4.196], [-1.519, 7.976, -3.866], [0.0, 1.848, -3.866], [1.519, 7.976, -3.866], [-1.519, 6.085, -3.178], [0.0, 12.213, -3.178], [1.519, 6.085, -3.178], [3.038, 8.141, -2.462], [0.0, 8.141, -2.462], [-3.038, 8.141, -2.462], [3.038, 6.251, -1.775], [0.0, 6.251, -1.775], [-3.038, 6.251, -1.775], [3.038, 4.341, -1.445], [0.0, 4.341, -1.445], [-3.038, 4.341, -1.445], [-1.519, 3.348, -1.156], [0.0, 9.476, -1.156], [1.519, 3.348, -1.156], [-1.519, 6.604, -0.616], [0.0, 0.476, -0.616], [1.519, 6.604, -0.616], [-1.519, 2.88, 0.616], [0.0, 9.008, 0.616], [1.519, 2.88, 0.616], [-1.519, 6.136, 1.156], [0.0, 0.008, 1.156], [1.519, 6.136, 1.156], [3.038, 5.143, 1.445], [0.0, 5.143, 1.445], [-3.038, 5.143, 1.445], [-1.519, 9.361, 1.775], [0.0, 3.233, 1.775], [1.519, 9.361, 1.775], [-1.519, 7.471, 2.462], [0.0, 1.343, 2.462], [1.519, 7.471, 2.462], [-1.519, 3.399, 3.178], [0.0, 9.527, 3.178], [1.519, 3.399, 3.178], [3.038, 7.636, 3.866], [0.0, 7.636, 3.866], [-3.038, 7.636, 3.866], [3.038, 5.727, 4.196], [0.0, 5.727, 4.196], [-3.038, 5.727, 4.196], [-1.519, 4.734, 4.484], [0.0, 10.861, 4.484], [1.519, 4.734, 4.484], [-1.518, 7.973, 5.038], [0.003, 1.853, 5.02], [1.52, 7.96, 5.049], [-1.496, 4.261, 6.241], [-0.025, 10.37, 6.242], [1.529, 4.242, 6.243], [0.004, 1.416, 6.797], [-1.514, 7.531, 6.82], [1.527, 7.498, 6.839], [-3.039, 6.529, 7.118], [3.06, 6.533, 7.143], [-0.003, 6.532, 7.168], [-3.037, 4.58, 7.332], [0.055, 4.604, 7.449], [3.001, 4.61, 7.446], [-0.035, 2.731, 8.1], [1.515, 8.855, 8.119], [-1.478, 8.82, 8.188], [0.001, 10.901, 8.742], [-1.524, 4.798, 8.745], [1.558, 4.788, 8.836], [-1.51, 2.96, 9.521], [0.034, 9.064, 9.55], [1.561, 3.048, 9.617], [4.503, 6.139, 9.901], [-1.546, 6.148, 9.925], [-3.075, 7.215, 9.902], [3.044, 7.248, 10.068], [-0.026, 7.2, 10.157], [1.547, 6.353, 10.911], [1.521, 9.502, 10.674], [0.009, 3.22, 10.719], [-1.404, 9.337, 10.919], [-0.012, 11.837, 11.709], [-1.657, 5.722, 11.721], [-0.066, 1.714, 12.078], [-0.994, 7.508, 12.281], [-2.954, 4.378, 12.41], [2.978, 4.525, 12.636], [0.156, 4.328, 13.473], [1.243, 6.615, 13.492], [-2.739, 8.516, 13.885], [-1.624, 2.599, 13.918], [0.058, 10.51, 13.882], [0.14, 8.84, 15.193], [0.121, 11.801, 15.54], [0.035, 5.76, 15.921], [2.384, 7.12, 16.137], [0.038, 2.638, 16.018], [-2.154, 7.258, 16.179], [2.314, 4.163, 16.17], [-2.221, 4.202, 16.238], [2.347, 5.679, 18.475], [0.039, 10.292, 18.066], [2.278, 8.717, 18.402], [0.03, 1.062, 18.229], [-2.26, 5.711, 18.439], [0.04, 4.155, 18.333], [-2.19, 8.774, 18.437], [0.043, 7.22, 18.26], [0.12, 5.7, 20.727], [2.365, 4.096, 20.902], [0.115, 8.729, 20.78], [2.36, 7.184, 21.038], [0.032, 11.769, 20.68], [-2.202, 4.161, 20.659], [0.042, 2.583, 20.718], [-2.186, 7.213, 20.869]]}}], "notes_on_the_results": {"notes": ["in cells 1, 2, 3 and 4 one or more of the contact's atoms have at least four O neighbours, as in their oxide, which the mixed layer's thickness can miss; the barrier is that of this reacted interface", "in cells 1, 2, 3 and 4 the two interfaces together hold much more O than the semiconductor's formula gives, as the search could add and remove atoms; a real contact with less O to draw on could have another barrier", "at electron barriers under 0.31 eV the Fermi level is inside r²SCAN's own conduction band, whose electrons may hold the barrier up", "in 2 of its 4 cells the two crystals have mixed, so the interface isn't abrupt: the barrier there is that of the mixed layer found, and not of the contact's own crystal and face, and the interface energy includes the heat of that reaction, as far as this thin cell and short search let it go", "the search could add or remove atoms at the chemical potentials given, as if from a reservoir, and the interface energy includes what that gained; had the two crystals been their only source, with pure elements left over, the same cells would give −0.18 J/m², or less if those elements reacted in turn", "the valence edge is the highest level on the k-mesh, without spin–orbit coupling, so the gap and the hole barrier may be a little over this method's converged values"]}, "run_times": ["structure search with the learned potential PET-MAD, 5 runs (175 to 224 atoms): 823 to 1,017 s each on 16 vCPUs (AMD EPYC).", "r²SCAN relaxation, 4 runs (175 to 224 atoms): 510 to 594 s each on 16 vCPUs (Intel Xeon).", "r²SCAN single point (223 atoms): 1,254 s on 60 vCPUs (Intel Xeon).", "r²SCAN single point, 2 runs (219 to 224 atoms): 146 to 293 s each on 60 vCPUs (AMD EPYC, Intel Xeon).", "r²SCAN single point (175 atoms): 247 s on 16 vCPUs (Intel Xeon)."]}